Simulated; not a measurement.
{"formula": "C12H10CdN2O4", "space_group": "I4_122", "property": "Pockels effect", "method": {"name": "r²SCAN perturbation theory for χ⁽²⁾, the Raman tensors and the Born charges, and r²SCAN+rVV10 finite displacements for the vibrations at Γ, in a clamped cell at 0 K and at low optical frequency", "program": "The DFT code, with our own scripts for combining those by Veithen, Gonze and Ghosez's formula", "known_error": "The error of these figures isn't known, since our tests against measurement counted no such run."}, "notes": ["The groups that contain hydrogen are held in one orientation here. In a real crystal such groups often turn or are disordered, which can average their share of the effect away.", "The remaining notes are on the crystal's structure and ground state.", "The gap in r²SCAN+rVV10 is typically 20 to 30% too narrow, by our tests."], "caution": "Some of these results are doubtful; see the notes after them.", "values": {"largest_r_pm_per_V": null, "largest_n3r_pm_per_V": null, "largest_n3r_over_the_permittivity_along_the_field_pm_per_V": null}, "structure": {"cell": {"a": 8.242, "c": 17.449}, "sites": [["N", "8d", 0.199, 0.199, 0], ["H", "8f", 0.0429, 0.25, 0.125], ["H", "16g", 0.0438, 0.133, 0.2964], ["H", "16g", 0.0927, 0.7521, 0.7049], ["Cd", "4a", 0, 0, 0], ["C", "8d", 0.437, 0.437, 0], ["C", "8f", 0.9086, 0.25, 0.125], ["C", "16g", 0.0277, 0.2203, 0.5246], ["C", "16g", 0.1511, 0.166, 0.725], ["O", "16g", 0.1415, 0.6612, 0.3367]], "relaxed_in": "r²SCAN+rVV10", "starting_structure": "a measured one from the Crystallography Open Database"}, "ground_state": {"method": "r²SCAN+rVV10", "program": "dft", "energy_above_hull_meV_per_atom": 193, "magnetic_order": "none"}, "notes_on_the_results": {"notes": ["This run failed a check, so its figures are only in these notes, as calculated, and aren't given as values. A polar vibration, at 36 cm⁻¹, is too near zero to tell whether the crystal would distort, since for such a vibration a real frequency under 60 cm⁻¹ can't be told from an imaginary one. That vibration's kinetic energy is 63% C and 16% H. The polar vibrations' springs are so weak, above all that of the one at 36 cm⁻¹, that an error of 0.06 eV/Å² in the force constants could change the result by more than a quarter.", "The electrons' response keeps r²SCAN's own gap, which is about 2.9 eV on its k-mesh, though a mesh can miss the band edges. The cell is clamped, as above its acoustic resonances, so the part that a piezoelectric strain adds is left out.", "r in pm/V, with its electrons' and its ions' parts in brackets, and x, y and z along a, b and c: r₄₁ = −0.36 (0.00, −0.36), and symmetry gives the rest.", "The largest coefficient for any polarisation of the light and direction of the field is 0.36 pm/V, for light polarised at θ = 45° from z, at any φ, and a field at θ = 90° and at the light's φ plus 90°. The clamped permittivity along that field is 5.62.", "Of that coefficient, taken as positive, the electrons give 0.00 pm/V and the ions +0.36. The ions' largest parts come from the vibrations at 36 cm⁻¹ (−3.50 pm/V, with its kinetic energy 63% on C and 16% on H), 39 cm⁻¹ (+2.05 pm/V, with 66% on C and 13% on H) and 70 cm⁻¹ (+1.42 pm/V, with 71% on O and 22% on C). With the force constants stiffer by an assumed error of 0.06 eV/Å², the largest r would be about 1.23 pm/V. With them as much softer, it could change far more.", "The electrons' refractive index n at low frequency is 1.771 for light polarised across c and 1.522 along it. A field E changes the refractive index n by −n³rE/2.", "The product n³r reaches 1.61 pm/V, for about the same light and field as r.", "The ratio of n³r to the clamped permittivity along the field reaches 0.29 pm/V, for about the same light and field as r."]}, "run_times": {"this_property": ["r²SCAN DFPT Raman tensors and χ⁽²⁾ with their ground state (58 atoms, 3×3×3 k-mesh, further k-points of its own for the field's response): 2.6 min on 16 vCPUs (Intel Xeon).", "r²SCAN+rVV10 finite-difference Γ-point phonons with their ground state (58 atoms, 32 k-points): 16 min on 16 vCPUs (Intel Xeon).", "r²SCAN DFPT permittivity and Born charges with their ground state (58 atoms, 32 k-points, further k-points of its own for the field's response): 36 s on 16 vCPUs (Intel Xeon).", "Together these used 5.0 vCPU-hours."]}}